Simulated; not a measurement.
{"formula": "Ru0.75Ag0.25", "space_group": "P6_3/mmc", "property": "random alloy", "of": {"alloy": "Ru1-xAgx", "x": 0.25}, "method": {"name": "r²SCAN on a special quasirandom cell of 60 atoms, at 0 K and without the entropy of mixing", "program": "The DFT code, and icet 4.0 for the arrangement", "known_error": "In our tests on six alloys of two metals, the mixing energy missed the measured or fitted one by 17 meV per atom on average, and by 48 in Cu–Au."}, "notes": ["Neither end member was found to have moments, and the cell was calculated without spin.", "The distances are means over each shared site's 12 nearest atoms.", "The formation energy is relative to hcp Ru and fcc Ag.", "Our list of phases has no other structure of this formula, so none was compared."], "values": {"mixing_energy_meV_per_atom": 369.8, "interaction_parameter_eV_per_shared_site": 1.972, "formation_energy_eV_per_atom": 0.372, "density_g_per_cm3": 11.9, "volume_Å3_per_atom": 14.34, "volume_above_vegards_law_percent": -0.4, "mean_nearest_neighbour_distances_Å": {"Ru–Ru": 2.7, "Ru–Ag": 2.78, "Ag–Ag": 2.73}}, "structure": {"cell": {"a": 2.742, "c": 4.403}, "sites": [[{"Ru": 0.75, "Ag": 0.25}, "2c", "1/3", "2/3", 0.25]], "relaxed_in": "r²SCAN", "starting_structure": "one between the relaxed Ru and Ag, both begun in the structure of Ru, which is a measured one from the Crystallography Open Database"}, "ground_state": {"method": "r²SCAN", "program": "dft", "energy_above_hull_meV_per_atom": 372}, "notes_on_the_results": {"notes": ["The mixing energy takes the end members on the cell's own k-points, and would be 368.8 meV per atom with them on their usual meshes. In our tests on small cells of metals, the k-points left errors of up to 4 meV per atom in the mixing energy.", "The structure is the supercell's average, in Ru's symmetry, and the atoms lie up to 0.21 Å from its sites. A learned potential took the relaxation's first steps, and DFT finished it."]}, "run_times": {"this_property": ["r²SCAN single point, 9 runs (2 atoms): from 2 s (320 k-points, spin-polarised) to 25 s (3,750 k-points) on 4 vCPUs (AMD EPYC), summing to 92 s.", "r²SCAN single point (60 atoms, 5×5×5 k-mesh): 13 min on 16 vCPUs (AMD EPYC).", "r²SCAN relaxation, 6 runs (2 atoms): from 4 s (1,176 k-points, 3 steps) to 45 s (7,406 k-points, 8 steps) on 4 vCPUs, summing to 2.0 min.", "r²SCAN relaxation (60 atoms, 4×4×4 k-mesh, 7 steps): 35 min on 16 vCPUs (AMD EPYC).", "r²SCAN single point with band energies, 2 runs (2 atoms): 5 s (1,568 k-points, bands at 468 k-points) and 9 s (2,025 k-points, bands at 549 k-points) on 4 vCPUs (AMD EPYC).", "The learned potential PET-MAD, first guess at the structure, which DFT may not use (2 atoms): 17 s on 4 vCPUs (Intel Xeon).", "The learned potential PET-MAD, relaxations of the shaken end members, with the choice of their supercell (60 atoms): 21 s on 4 vCPUs (Intel Xeon).", "icet and the learned potential PET-MAD, search for a special quasirandom structure, and its relaxation to start DFT from (60 atoms): 37 s on 4 vCPUs (Intel Xeon).", "Together these used 13 vCPU-hours.", "Its runs, timed or not, include those on its pure end members."]}}